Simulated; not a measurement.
{"film": "amorphous In–Zn oxide (In:Zn = 1:5)", "defect": "one Cl in place of an O", "series": "Cl atoms in place of O in amorphous In–Zn oxide (In:Zn = 1:5), from site to site", "method": "Plane-wave PAW DFT in our DFT code, at the one k-point (¼, ¼, ¼) and at the film's own fixed lattice. r²SCAN found the structures, with the middle of a smooth cutoff at 330 eV in the searches and then at 540 eV. HSE06, DD-PBE0 and HISS are single points at those structures, at 510 eV. DD-PBE0 has 1/ε∞ = 0.253 of exact exchange, by the film's calculated ε∞, and HISS is a double range-separated hybrid. An even number of electrons was relaxed without spin, and then tested for a lower magnetic state in r²SCAN, but not in the hybrids. \"HSE06, relaxed\" is no single point, but has each structure converged again in HSE06. At each charge DFT relaxed starting structures about the site. Where a first round of those gave a form of the wanted sort, with an even number of electrons, a learned potential proposed more. The lowest form of that sort was taken, which needn't be the lowest in the cell. Where hops were searched, it then settled, step by step, into any lower minimum that it reaches with its charge kept, either over less than 0.2 eV or, if that minimum is no hop away, by a way no higher than its lowest hop. The film wasn't annealed about it. At +1 it's the ion Cl⁻ at the chosen O's site, or within 2.5 Å of it. At −1, r²SCAN searched for a form that traps two further electrons on metals, of which one lies within 4.2 Å of that site or of the ion. Where there is none, or the level (+1/−1) lies over the conduction edge, it's a shallow donor as far as this search shows, and any such trap is at most metastable. Its starts had the ion at or beside its site, so that form and level are for an ion that has had no time to diffuse away. Parting into a neutral vacancy and a distant ion is often lower, and is estimated apart, where both were calculated. That adds the vacancy's formation energy to that of the added ion that is its cell's lowest in r²SCAN, with no interaction or barrier. Charge 0 wasn't searched, since all three traps of one electron that we tested gave it to the band in a larger cell. A formation energy has the Fermi level at the same method's conduction edge, counts Cl from ½Cl₂ and O from ½O₂ at rest, and has Kumagai and Oba's correction for a charge's images. A level (q/q′) is the Fermi level at which those charges' lowest forms tie. Unless they say otherwise, levels are counted from the same method's conduction edge in the perfect cell, with its atoms at rest, so a positive one is in the band. The valence edge is that cell's highest filled level, and a level under it means that the holes would rather be in the band. Two charges' forms may lie at different places, and what is calculated from both then includes the energy of that move. The edges are from a 2×2×2 mesh through Γ. Electrons that spread over more than a quarter of the atoms are the band's, and give no value. Atoms' charges and spins, lengths and harmonic wavenumbers are r²SCAN's, the last with all but the defect's own atoms held. A free energy adds the ideal gases, those atoms' modes and an O₂'s spin states, less the chosen O's three modes for each O of the film that those atoms include or replace, and no other change in the film's vibrations or edges. To see whether the glass itself had relaxed, each of r²SCAN's forms was undone and relaxed, which can miss a gain. A form one hop away wasn't, and may include one. It's the end of a hop that was recorded, and others may end lower. In, Ga and Zn count as bonded to O, F or N within 2.65, 2.35 and 2.5 Å, and to Cl within 0.35 more. Two anions are bonded within 2.1 Å, or 2.3 with Cl. A metal's count of O leaves out an added O₂. Its bond to O is broken or made if it passes that length by 0.15 Å on both sides. Coordinates are in Å from the middle of the defect's anions, or from the O that has most of a lone hole, as are a form's distances to the chosen site and to other forms. The film's change leaves out any atom that is added or taken out, with its bonds.", "film's_making": "The film is modelled by 6 cubic, periodic and stoichiometric cells of 150 atoms, with no surface and no hydrogen of their own. A learned potential cooled each from a melt, at 30 K/ps from 1,900 to 700 K, at no pressure. Most compositions were cooled more slowly, but those like this one then tend to crystallise. 2 more of this film's cells were dropped for beginning to crystallise. r²SCAN relaxed the cells to zero pressure, though a cube keeps a shear stress of about 1 GPa, and aged them: it put a vacancy (neutral, and +2) or a proton at each O, or a hydride beside each metal atom, relaxed, undid that and relaxed again, and kept any form that was over 0.04 eV lower with no O–O or metal–metal bond. A wider search can still find lower ones. A sputtered or ALD film isn't made so, and its structure may differ.", "known_errors": "At 30 sites of ten such defects in three compositions, r²SCAN's search was repeated with up to twice the starts and other random shakes. Of their 55 forms, 51 kept their energy within 0.05 eV. The other four differed by 0.3 to 0.5 eV (20 to 35% of r²SCAN's mean gap), two each way, so a search can miss a lower form. The two that fell were among the five traps beside F or Cl, so the level (+1/−1) may well be too high, there by 0.15 eV. In cells four times as large, relaxed again in r²SCAN at the lower cutoff and with no new search, 55 formation energies moved by 0.13 eV, and 39 levels by 0.12 (root mean squares; both about 9% of that gap). Those of charged added O, of two holes and of two trapped electrons moved by up to 0.5. At the same structures, 16 r²SCAN levels differed in VASP by 0.04 eV, and 47 formation energies by 0.08 (root mean squares; 3 and 6% of that gap). At 15 sites this defect's formation energy at +1 was higher there, by 0.13 eV (9%) on average, for a reason that we haven't traced. From each method's conduction edge, 27 two-electron levels of added O, and of N, F or Cl in an O's place, lay on average 0.60 eV higher in r²SCAN than in the RPA with G₀W₀'s edge, and 0.42 higher in HSE06 (20 and 14% of G₀W₀'s gap). DD-PBE0's and HISS's differed from the RPA's by 2 and 4% of it (root mean squares).", "lab_check": "No energy or level of this defect in an amorphous film was compared with a measurement, so those and their trends with composition are unchecked. In crystals, the enthalpies of making ZnCl₂, GaCl₃ and InCl₃ from their metals' oxides and Cl₂, with O₂ given off, were compared with measured ones, at 298 K and with r²SCAN's harmonic modes. HSE06's were 0.06 eV off for each Cl (a root mean square; 25% of these small enthalpies), within our bar of 0.2 eV, r²SCAN's 28%, DD-PBE0's 24% and HISS's 9%. HSE06's changes between metals were off by 12% of the measured changes, within our bar of 50%. None has dispersion, which would lower these open crystals, so errors may cancel there. HSE06's gap of amorphous InGaZnO₄ is 21% under measured ones, and DD-PBE0's and HISS's are 8 to 9% over.", "cell": {"atoms": "In12 Zn60 O78", "side_Å": 12.29, "film's_density_g/cm³": 5.92}, "site": "cell 4, site 113 (Zn4), an O that was chosen at random, apart from its cell's others", "that_O_in_the_perfect_film": {"its_metals_(and_how_many_O_each_has)": "Zn at 1.94 Å (4 O), Zn at 1.94 Å (4 O), Zn at 2.03 Å (4 O), Zn at 2.14 Å (5 O)", "Bader_charge_e": -1.3, "electron's_potential_energy_over_the_mean_at_O_eV": 0.49, "atoms_within_3.5_Å_of_it_xyz": "O 0.00 0.00 0.00; Zn 1.62 0.76 0.74; Zn 0.19 -0.16 -1.93; Zn -1.28 1.50 -0.49; Zn -1.77 -0.95 0.76; O -2.66 0.04 -0.65; O -0.67 -2.62 1.03; O -1.46 -0.01 2.54; In 0.27 -1.24 2.64; O 1.20 0.72 2.62; O -0.87 -1.72 -2.38; O -0.91 1.74 -2.35; O 3.05 -0.52 0.31; O 1.62 2.66 0.08; O -1.44 2.73 0.96; O 1.79 0.53 -2.65; Zn -0.52 -3.18 -1.11; Zn 2.40 2.00 -1.57"}, "cell's_gap_eV": {"r²SCAN": 0.86, "HSE06": 1.97, "DD-PBE0": 2.69, "HISS": 2.86, "HSE06, relaxed": 2.02}, "calculated_static_permittivity_in_the_correction": 12.1, "charges": [{"charge": "+1", "starting_structures": "23", "it_is": "a chloride ion", "its_anions": [{"atom": "Cl", "its_metals_(and_how_many_O_each_has)": "Zn at 2.44 Å (3 O), Zn at 2.44 Å (3 O), Zn at 2.44 Å (3 O), Zn at 2.82 Å (4 O)", "Bader_charge_e": -0.66}], "from_the_chosen_site_Å": 0.54, "film's_change": {"furthest_move": "Zn by 1.72 Å", "move_over_0.5_Å": "6 Zn and 6 O", "bonds_broken": "1 In–O and 6 Zn–O", "bonds_made": "4 Zn–O"}, "atoms_within_3.5_Å_xyz": "Cl 0.00 0.00 0.00; Zn 0.47 -0.61 -2.31; Zn -1.76 1.61 -0.53; Zn 1.80 1.17 1.17; Zn -2.38 -1.09 1.04; O -2.92 0.01 -0.45; O 0.73 1.29 -2.58; O -1.14 -2.59 0.96; O 2.95 -0.26 0.53; In -0.09 -0.93 2.87; O 0.82 1.01 2.79; O -1.20 -1.71 -2.34; O -1.86 0.12 2.60; Zn 2.44 -2.02 -0.73; Zn 1.78 2.43 -1.45; Zn -0.81 -3.11 -1.01; O 1.78 2.86 0.39; O -1.76 2.79 1.01", "its_own_atoms'_wavenumbers_cm⁻¹": [247, 220, 159], "formation_energy_eV": {"r²SCAN": 0.35, "HSE06": 0.57, "DD-PBE0": 0.87, "HISS": 0.74, "HSE06, relaxed": 0.58}, "of_which_the_images'_correction_in_r²SCAN_eV": 0.05, "to_add_for_a_free_energy_eV": {"against": "1 bar of Cl₂ and 0.2 bar of O₂"}}, {"charge": "−1", "starting_structures": "44, of which 32 shared their charge with a band, or had no bond to hold it", "it_is": "a chloride ion, with two electrons trapped near it", "its_anions": [{"atom": "Cl", "its_metals_(and_how_many_O_each_has)": "Zn at 2.35 Å (3 O), Zn at 2.43 Å (3 O), Zn at 2.50 Å (2 O)", "Bader_charge_e": -0.65}], "trapped_electrons": {"of_the_highest_filled_level": "Zn with 2 O has 19% (and gains 0.56 e), In with 4 O has 16% (and gains 0.57 e)", "closest_of_those_metals": "Zn–In at 2.47 Å, against 4.70 in the perfect film"}, "from_the_chosen_site_Å": 0.8, "film's_change": {"furthest_move": "Zn by 3.33 Å", "move_over_0.5_Å": "3 Zn and 5 O", "bonds_broken": "1 In–O and 5 Zn–O", "bonds_made": "4 Zn–O"}, "atoms_within_3.5_Å_xyz": "Cl 0.00 0.00 0.00; Zn -1.69 1.62 0.13; Zn 1.58 1.05 1.53; Zn 0.26 -2.07 1.37; O 1.68 0.79 -2.00; O -2.87 0.04 0.18; Zn -2.24 -0.90 1.76; O 2.90 -0.31 1.10; Zn 2.17 2.25 -0.90; O 1.42 2.85 0.79; Zn 2.57 -2.07 -0.15; O 0.81 -3.25 -0.06; O -1.63 -2.69 1.23", "its_own_atoms'_wavenumbers_cm⁻¹": [242, 202, 161], "trapped_electrons'_Kohn–Sham_level_from_the_conduction_edge_eV": {"r²SCAN": -0.1, "HSE06": -0.74, "DD-PBE0": -1.42, "HISS": -1.27, "HSE06, relaxed": -0.8}, "formation_energy_eV": {"r²SCAN": 3.58, "HSE06": 3.33, "DD-PBE0": 3.0, "HISS": 2.91, "HSE06, relaxed": 3.29}, "of_which_the_images'_correction_in_r²SCAN_eV": 0.12, "to_add_for_a_free_energy_eV": {"against": "1 bar of Cl₂ and 0.2 bar of O₂"}}], "between_the_charges'_forms_in_r²SCAN_Å": {"+1 and −1": 0.7}, "levels_from_the_conduction_edge_eV": {"(+1/−1)": {"r²SCAN": 1.62, "HSE06": 1.38, "DD-PBE0": 1.07, "HISS": 1.09, "HSE06, relaxed": 1.36}}, "stablest_of_these_charges_at_the_conduction_edge,_before_any_hop": {"r²SCAN": "+1", "HSE06": "+1", "DD-PBE0": "+1", "HISS": "+1", "HSE06, relaxed": "+1"}, "those_methods_agree_on_it": true, "formation_energy_of_this_site's_bare_vacancy,_before_any_settling_elsewhere,_by_charge_eV": {"+2": {"r²SCAN": 2.26, "HSE06": 2.43, "DD-PBE0": 3.07, "HISS": 3.25, "HSE06, relaxed": 2.5}, "0": {"r²SCAN": 3.36, "HSE06": 3.19, "DD-PBE0": 3.21, "HISS": 3.64, "HSE06, relaxed": 3.18}}, "energy_of_filling_it_from_½Cl₂,_with_electrons_at_the_conduction_edge_eV": {"from charge 0 to +1": {"r²SCAN": -3.01, "HSE06": -2.62, "DD-PBE0": -2.34, "HISS": -2.91, "HSE06, relaxed": -2.6}, "from charge +2 to +1": {"r²SCAN": -1.91, "HSE06": -1.85, "DD-PBE0": -2.2, "HISS": -2.51, "HSE06, relaxed": -1.92}}, "if_it_parts_into_that_vacancy_and_a_distant_ion": {"added_ions_compared_in_this_cell": 1, "formation_energy_of_the_lowest_at_−1_eV": {"r²SCAN": -0.35, "HSE06": -0.19, "DD-PBE0": -0.53, "HISS": -0.76, "HSE06, relaxed": -0.21}, "its_sum_with_the_neutral_vacancy's_eV": {"r²SCAN": 3.01, "HSE06": 3.0, "DD-PBE0": 2.68, "HISS": 2.88, "HSE06, relaxed": 2.97}, "that_sum_over_the_searched_form_at_−1_eV": {"r²SCAN": -0.58, "HSE06": -0.32, "DD-PBE0": -0.32, "HISS": -0.03, "HSE06, relaxed": -0.32}, "level_(+1/−1)_with_that_sum,_from_the_conduction_edge_eV": {"r²SCAN": 1.33, "HSE06": 1.22, "DD-PBE0": 0.91, "HISS": 1.07, "HSE06, relaxed": 1.2}, "note": "The bare vacancy is shallow in r²SCAN, so the band may take its electrons."}, "repeats": [{"method": "Exact exchange with RPA correlation in our DFT code, on r²SCAN's orbitals, with a screening cutoff of 200 eV and at the same k-point and structures. The program warns of so coarse a mesh, but in one InGaZnO₄ cell a 2×2×2 one moved a level and two barriers of vacancies or H by under 0.01 eV (about 1% of a barrier). The gap and the edge are G₀W₀'s, on r²SCAN, with a 2×2×2 mesh and a screening cutoff of 100 eV, and the images' correction is r²SCAN's.", "cell's_gap_eV": 2.26, "level_(+1/−1)_from_the_conduction_edge_eV": 1.1}], "notes": ["At charge +1, this is the form into which it settled while its hops were searched, 0.14 eV under the first search's lowest in r²SCAN. ", "At charge +1, the film doesn't go back once the defect is undone, but in r²SCAN stays 0.05 eV over where it began.", "At charge −1, in r²SCAN, the highest filled level lies over the conduction edge or within 0.3 eV of it, so in a larger cell the band may take its electrons.", "At charge −1, the film doesn't go back once the defect is undone, but in r²SCAN stays 0.70 eV over where it began.", "In r²SCAN, HSE06, DD-PBE0, HISS and relaxed HSE06 it's a shallow donor here, unless the ion can leave its site behind, and this form at −1 is at most metastable."], "note_on_the_runs": "A run of rough relaxations has up to four, with the time of all and the steps of the longest.", "run_times": ["rough r²SCAN relaxations of a search, in our DFT code, 41 runs (150 atoms): 70 to 1,566 s each on 4 vCPUs (AMD EPYC, AMD EPYC 9755, Intel Xeon).", "relaxations with a learned potential, and not DFT (150 atoms): 6 s on one shared H100.", "r²SCAN relaxation and single point, in our DFT code, 6 runs (150 atoms): 139 to 498 s each on 8 vCPUs (AMD EPYC, AMD EPYC 9755, Intel Xeon).", "single points in HSE06, DD-PBE0, HISS, with the search for lower states, in our DFT code, 3 runs (150 atoms): 40 to 50 s each on one H100.", "HSE06 relaxation and single point, in our DFT code, 3 runs (150 atoms): 21 to 34 s each on one H100.", "r²SCAN force constants by finite differences, in our DFT code, 4 runs (150 atoms): 245 to 493 s each on 8 vCPUs (AMD EPYC, Intel Xeon).", "the molecule Cl₂ in each method, with its modes, in our DFT code (2 atoms): 140 s on 8 vCPUs (AMD EPYC).", "the molecule O₂ in each method, in our DFT code (2 atoms): 44 s on one H200.", "single point with r²SCAN, then GW, in our DFT code (150 atoms): 36 s on one H100.", "single point with r²SCAN, then the RPA, in our DFT code, 3 runs (150 atoms): 71 to 89 s each on one H100.", "rough r²SCAN relaxations of a search, in our DFT code (150 atoms): 9 s on one H200.", "r²SCAN relaxation and single point, in our DFT code (150 atoms): 10 s on one H200.", "single points in HSE06, DD-PBE0, HISS, with the search for lower states, in our DFT code (150 atoms): 34 s on one H200.", "HSE06 relaxation and single point, in our DFT code (150 atoms): 20 s on one H200.", "single points in r²SCAN, HSE06, DD-PBE0, HISS, with the search for lower states, in our DFT code (150 atoms): 89 s on one H200.", "single points in HSE06, with the search for lower states, in our DFT code (150 atoms): 38 s on one H200."]}